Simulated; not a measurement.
{"material": "amorphous Hf₅₀Y₂₈Ti₁₄Zr₈ oxide", "family": "amorphous high-κ oxides", "design": {"base": "Hf", "second": "Ti", "second_percent": 14, "third": "Zr", "third_percent": 8, "fourth": "Y", "fourth_percent": 28, "nitrogen": 0}, "nominal_atomic_percent": {"Hf": 17.48, "O": 65.03, "Ti": 4.9, "Y": 9.79, "Zr": 2.8}, "method": "The learned potential PET-MAD-S 1.6 cooled 6 melts of about 102 atoms (starting temperature 4400 to 4500 K) at 98 to 300 K/ps, with its pressure corrected to DFT's, to 45% of their starting temperature, and then to 300 K in a few ps. r²SCAN+rVV10 then relaxed each glass's atoms and volume at 0 K. Springs kept the hot anions from pairing. So fast a quench leaves more disorder than a real glass has, and the composition may really crystallise or unmix. VASP then calculated the cells in r²SCAN+rVV10 at one k-point, without spin. A cell counts as relaxed if no force is over 0.15 eV/Å. A learned potential proposes how the ions follow a strain or a field, and directions in which it slides are pinned. That can leave one cell's modulus a fifth too high. The moduli are Voigt's averages, an upper bound. Neighbours are counted within 1.32 times the cation's usual distance to its three nearest anions, and their means are over the cations. The mean bond length averages each kind of bond's median. The formation energy is from the elements' crystals and molecules, whose runs had their own cutoff and k-meshes, with no correction. The electrons' responses are plain r²SCAN's. The spectrum is of independent electrons on a finer mesh, with the empty bands raised by HSE06's shift. Tauc's line is fitted where α is 30,000 to 200,000 per cm, and no gap is given where it ends well below the cells' lowest transitions. The index is at 633 nm, from ε∞ in a finite field, with that spectrum's dispersion.", "check_against_measurements": {"summary": "Against measurements on dense films and bulk glasses of oxides and oxynitrides, this method's mean error, and its root-mean-square error in a change, were: density 1% low and 5% (45 cases); Young's modulus 18% low and 21% (29 cases); index 1% high and 3% (34 cases); dielectric constant κ 3% low and 37% (76 cases); Tauc gap 13% low and 23% (31 cases, and 1 with no value). Over amorphous materials of all sorts, they were 1% high and 2% for 50 bond lengths, and 1% high and 13% for 53 coordination numbers. No formation energy or thermal conductivity was compared.", "properties": {"density": {"bar": "met", "least_change_taken_as_resolved": "12%"}, "Young's modulus": {"bar": "missed, with an error in a change of 21% (23% among films), against a bar of 11% and 64% for predicting no change", "least_change_taken_as_resolved": "26%"}, "refractive index": {"bar": "missed, with an error in a change of 4.1% among films, against a bar of 3.5% and 19% for predicting no change", "least_change_taken_as_resolved": "7%"}, "dielectric constant κ": {"bar": "missed, with an error in a change of 37% (45% among films), against a bar of 15% and 90% for predicting no change", "least_change_taken_as_resolved": "57%"}, "Tauc gap": {"bar": "missed, with an error in a change of 23%, against a bar of 9% and 39% for predicting no change", "least_change_taken_as_resolved": "26%"}, "mean bond length": {"bar": "missed, with an error in a change of 2.7% among films, against a bar of 2% and 22% for predicting no change", "least_change_taken_as_resolved": "4%"}, "mean coordination number": {"bar": "missed, with an error in a change of 13% (15% among films), against a bar of 10% and 69% for predicting no change", "least_change_taken_as_resolved": "17%"}}}, "density_g_per_cm3": {"mean": 7.327, "standard_error": 0.065, "cells": 6}, "youngs_modulus_gpa": {"mean": 142.425, "standard_error": 7.727, "cells": 6}, "refractive_index": {"mean": 2.123, "standard_error": 0.005, "cells": 4}, "static_dielectric_constant": {"mean": 20.929, "standard_error": 0.549, "cells": 4}, "tauc_gap_ev": {"mean": 4.469, "standard_error": 0.075, "cells": 4}, "mean_coordination": {"mean": 6.411, "standard_error": 0.069, "cells": 6}, "mean_bond_length_angstrom": {"mean": 2.153, "standard_error": 0.008, "cells": 6}, "formation_energy_ev_per_atom": {"mean": -3.726, "standard_error": 0.004, "cells": 6}, "reuss_lower_bound_on_youngs_modulus_gpa": 130.138, "neighbours": {"Hf": {"O": {"number": 6.364, "median_distance_angstrom": 2.109}}, "O": {"Hf": {"number": 1.711, "median_distance_angstrom": 2.109}, "Ti": {"number": 0.402, "median_distance_angstrom": 1.915}, "Y": {"number": 1.06, "median_distance_angstrom": 2.322}, "Zr": {"number": 0.274, "median_distance_angstrom": 2.119}}, "Ti": {"O": {"number": 5.333, "median_distance_angstrom": 1.915}}, "Y": {"O": {"number": 7.033, "median_distance_angstrom": 2.322}}, "Zr": {"O": {"number": 6.412, "median_distance_angstrom": 2.119}}}, "spectrum": {"note": "Near and below the gap it includes the defect states that so fast a quench leaves.", "photon_energy_ev": [3.5, 4.0, 4.5, 5.0, 5.5, 6.0, 6.5, 7.0, 7.5], "epsilon_2": [0.0, 0.0, 0.009, 0.215, 0.939, 1.565, 2.217, 3.069, 4.127]}, "notes_on_the_results": {"remarks": ["1 of the 6 melts showed Bragg peaks at first, and ended amorphous only when cooled again, faster.", "HSE06's highest filled and lowest empty levels at Γ, which may be a defect's, lie 4.45, 4.70, 4.53, 4.34 eV apart in the cells. It puts the six levels on each side of the gap 1.23 eV further apart, on average, than r²SCAN does.", "Tauc's line is fitted to the cells' mean r²SCAN spectrum of independent electrons, raised by that much, where α is 30,000 to 200,000 cm⁻¹. α first reaches 10,000 cm⁻¹ at 4.85 eV and 100,000 cm⁻¹ at 5.50 eV.", "The cells' own indices are 2.110, 2.120, 2.131, 2.129, and those cells' mean density is 7.414 g/cm³."]}, "run_times": ["melt and quench on the learned potential PET-MAD-S 1.6 (with VASP's single points, to correct its pressure), 6 runs (100 to 103 atoms): 4,330 to 12,809 s each on 4 vCPUs (AMD EPYC, Intel Xeon).", "r²SCAN+rVV10 relaxation in VASP, 6 runs (100 to 103 atoms): 393 to 1,565 s each on 16 vCPUs (AMD EPYC, Intel Xeon).", "r²SCAN response to a field in VASP, 4 runs (100 to 103 atoms): 869 to 2,163 s each on 16 vCPUs (AMD EPYC, Intel Xeon).", "r²SCAN+rVV10 force constants in VASP, 4 runs (100 to 103 atoms): 525 to 1,603 s each on 16 vCPUs (AMD EPYC, Intel Xeon).", "r²SCAN+rVV10 elastic constants in VASP, 6 runs (100 to 103 atoms): 641 to 1,733 s each on 16 vCPUs (AMD EPYC, Intel Xeon).", "HSE06 levels in VASP, 4 runs (100 to 103 atoms): 214 to 301 s each on 16 vCPUs (AMD EPYC, Intel Xeon).", "r²SCAN optical spectrum in VASP, 4 runs (100 to 103 atoms): 503 to 1,162 s each on 16 vCPUs (AMD EPYC, Intel Xeon)."]}